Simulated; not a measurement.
{"formula": "Ti5Nb", "space_group": "Amm2", "property": "plasma frequency and Fermi velocity", "method": {"name": "r²SCAN", "program": "The DFT code and BoltzTraP2 26.3.1", "known_error": "In our tests on 28 metals, its plasma frequencies missed the measured ones by 13% in the median and were mostly too high, most of all in the magnets Fe and FeSn, at 1.7 and 2.6 times the measured."}, "notes": ["BoltzTraP2 interpolated the bands from 1991 irreducible k-points. The sums over the Fermi surface are at 300 K, without spin–orbit coupling. The plasma frequency is Drude's, unscreened. All electrons are taken to have one mean free path λ, which isn't calculated. Correlations that make electrons heavier are left out.", "These are the figures of the magnetic order that is given, and can change much with that order."], "caution": "The crystal's structure or ground state is in some doubt; see the notes after the results.", "values": {"plasma_frequency_eV": 2.8, "rms_fermi_velocity_1e5_m_per_s": 2.27, "resistivity_times_mean_free_path_1e-16_ohm_m2": 15.2, "lowest_plasma_frequency_eV": 2.17, "highest_plasma_frequency_eV": 3.55, "resistivity_times_mean_free_path_along_best_axis_1e-16_ohm_m2": 9.46, "resistivity_times_mean_free_path_along_worst_axis_1e-16_ohm_m2": 23.7}, "structure": {"cell": {"a": 4.449, "b": 3.293, "c": 14.373}, "sites": [["Ti", "2a", 0, 0, 0], ["Ti", "2a", 0, 0, 0.331], ["Ti", "2a", 0, 0, 0.664], ["Ti", "2b", 0.5, 0, 0.1943], ["Ti", "2b", 0.5, 0, 0.8627], ["Nb", "2b", 0.5, 0, 0.5263]], "relaxed_in": "r²SCAN", "starting_structure": "a calculated one from the Alexandria database"}, "ground_state": {"method": "r²SCAN", "program": "dft", "energy_above_hull_meV_per_atom": 66, "magnetic_order": "antiferromagnetic"}, "notes_on_the_results": {"notes": ["The plasma frequency is 3.55 eV along b, 2.47 along c and 2.17 along a, with a root mean square of 2.80. On their own k-mesh, these sums have 1.01 states per eV and atom at the Fermi level.", "The resistivity times λ is 9.46 × 10⁻¹⁶ Ω m² along b, 20.3 along c and 23.7 along a, with a harmonic mean of 15.2.", "The remaining notes are on the crystal's structure and ground state.", "Started from a learned potential's guess instead, DFT relaxes the crystal into another form, with space group Amm2 and 17.50 Å³ per atom, which is 7 meV per atom lower, and which the energy above the hull doesn't count.", "Only some starts reach its moments, and DFT often gives such a metal moments that the real one lacks, so this one's may not be real.", "In its magnetic order, a distortion strains the crystal by up to 0.3% and shifts atoms by up to 0.03 Å, which is averaged out in the structure that is given."]}, "run_times": {"this_property": ["r²SCAN single point with band energies, 11 runs (12 atoms, 480 k-points, spin-polarised): from 50 s (bands at 100 k-points) to 1.7 min (bands at 497 k-points) on 16 vCPUs (AMD EPYC), summing to 15 min.", "BoltzTraP2, band interpolation and Boltzmann transport, 4 runs (12 atoms): from 6 s (30 bands, 100 irreducible k-points) to 25 s (32 bands, 1,991 irreducible k-points) on 4 vCPUs (Intel Xeon), summing to 46 s.", "Together these used 4.0 vCPU-hours."]}}